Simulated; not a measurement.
{"formula": "Ba4RhAu", "space_group": "P2_1/c", "property": "Mössbauer parameters", "of": {"nucleus": "197Au"}, "method": {"name": "r²SCAN", "program": "dft", "known_error": "Those of linear gold(I) were 11 to 38% too small, and those of square-planar gold(III) up to 1.9 mm/s off, most of all where the measured one is near zero."}, "notes": ["Spin–orbit coupling is left out, which can move the gradients at and beside Au. In our tests it moved some heavy elements' by next to nothing, and Bi's in Bi₂Se₃ by over half.", "Where the asymmetry is near 1, the signs and Vzz's axis say little.", "The line was fitted to shifts from −1.47 to +2.45 mm/s, so one outside that range may be further off."], "structure": {"cell": {"a": 8.868, "b": 7.575, "c": 8.877, "beta": 115.7}, "sites": [["Ba", "4e", 0.139, 0.2176, 0.3352], ["Ba", "4e", 0.3325, 0.6854, 0.6338], ["Rh", "2a", 0, 0, 0], ["Au", "2d", 0.5, 0, 0.5]], "relaxed_in": "r²SCAN", "starting_structure": "a calculated one from the Alexandria database"}, "values": {"sites": {"Au": {"isomer_shift_mm_per_s": null, "quadrupole_splitting_mm_per_s": 1.41, "Vzz_1e21_V_per_m2": 11.9, "asymmetry": 0.87, "Vzz_axis": "at 37° to its shortest bond (to Ba)"}}}, "ground_state": {"method": "r²SCAN", "program": "dft", "energy_above_hull_meV_per_atom": 0, "magnetic_order": "none"}, "notes_on_the_results": {"notes": ["The parameters are for atoms at rest. Velocities are for the γ ray of 77.3 keV. The splitting has the sign of eQVzz, for the ground level's tabulated quadrupole moment Q of +547 mb (Stone, IAEA, INDC(NDS)-0833, 2021).", "At Au the isomer shift comes out as +8.77 mm/s.", "By Löwdin's projections in the DFT code, Au's d orbitals hold 9.71 electrons, and dxy + dx²−y² − (dxz + dyz)/2 − dz² is 0.00, with z along the axis of Vzz. These counts move charge from anions to cations, so they compare only between sites with like neighbours, and to about 0.03 electron. A positive imbalance makes Vzz more positive, but uneven p orbitals, which aren't counted, often outweigh it.", "The isomer shift is against a source in Pt, from the density at the nucleus by a straight line that is fitted to the measured shifts of 12 sites. It misses those by nearly a fifth of their range, so the shift isn't given as a value."]}, "run_times": {"this_property": ["r²SCAN single point with electric field gradients (12 atoms, 360 k-points): 5.6 min on 4 vCPUs (Intel Xeon).", "r²SCAN single point with electric field gradients on a coarser k-mesh as a check (12 atoms, 160 k-points): 1.7 min on 4 vCPUs (Intel Xeon).", "r²SCAN single point (12 atoms, 160 k-points): 25 s on 16 vCPUs (AMD EPYC).", "Together these used 36 vCPU-minutes."]}}